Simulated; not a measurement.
{"formula": "Li3Pd4Ga2", "space_group": "P-3m1", "property": "relaxed structure and formation energy", "method": {"name": "r²SCAN", "program": "dft", "known_error": "On alloys and other crystals with few anions or none in our tests, it missed measured formation enthalpies by 0.05 eV per atom and volumes by 1.5% on average. Its competing phases and elements may have used any of our builds. Put on one zero, their energies agreed within 0.13 meV per atom in nine of ten, but about one magnetic run in fifty ended in another state."}, "notes": ["A learned potential took the relaxation's first steps, and DFT finished it. No distortion of lower symmetry was looked for, except any that an order of spins or orbitals brings, so the crystal may be unstable against one.", "The hull is built from a list of measured and predicted phases of these elements, in the same method. Most of those were relaxed by a learned potential and then loosely by DFT, which in a few left the potential's cell as it was.", "In our tests the cohesive energies of 22 transition metals missed by 0.4 eV per atom on average, and a compound carries its elements' errors in proportion.", "The states at the Fermi level are averaged over about 0.1 eV.", "A label such as Li1 counts that element's sites, in the structure's order.", "The formation energy is relative to bcc Li, fcc Pd (ferromagnetic in r²SCAN, unlike the real metal; the moments lower that metal by about 10 meV per Pd atom) and α-Ga.", "Our list of phases has no other structure of this formula, so none was compared."], "structure": {"cell": {"a": 4.216, "c": 7.998}, "sites": [["Li", "1a", 0, 0, 0], ["Li", "2d", "1/3", "2/3", 0.4472], ["Pd", "2c", 0, 0, 0.3197], ["Pd", "2d", "1/3", "2/3", 0.1083], ["Ga", "2d", "1/3", "2/3", 0.7822]], "relaxed_in": "r²SCAN", "before_relaxation": {"source": "a calculated one from the Alexandria database", "space_group": "P-3m1", "cell": {"a": 4.264, "c": 8.057}, "sites": [["Li", "1a", 0, 0, 0], ["Li", "2d", "1/3", "2/3", 0.4475], ["Pd", "2c", 0, 0, 0.3204], ["Pd", "2d", "1/3", "2/3", 0.1095], ["Ga", "2d", "1/3", "2/3", 0.782]]}}, "values": {"formation_energy_eV_per_atom": -0.639, "energy_above_hull_meV_per_atom": 5, "cohesive_energy_eV_per_atom": 3.62, "band_gap_eV": 0.0, "states_at_fermi_level_per_eV_per_atom": 0.25, "unenhanced_sommerfeld_coefficient_mJ_per_K2_per_mol_of_atoms": 0.59, "density_g_per_cm3": 7.9, "volume_Å3_per_atom": 13.68, "magnetic_order": "none", "dimensions_of_bonding": 3, "is_polar": false, "nearest_neighbours_Å": {"Li–Pd": 2.56, "Pd–Ga": 2.57, "Li–Li": 2.58}, "neighbours": {"Li1": "8 Pd (2 at 2.56 and 6 at 2.58 Å) and 6 Ga at 2.99 Å", "Li2": "3 Li at 2.58 Å, 7 Pd (3 at 2.64, 1 at 2.71 and 3 at 3.07 Å) and 4 Ga (1 at 2.68 and 3 at 3.05 Å)", "Pd1": "7 Li (1 at 2.56, 3 at 2.64 and 3 at 3.07 Å), 3 Ga at 2.57 Å and 4 Pd (1 at 2.88 and 3 at 2.96 Å)", "Pd2": "4 Li (3 at 2.58 and 1 at 2.71 Å), 4 Ga (3 at 2.59 and 1 at 2.61 Å) and 6 Pd (3 at 2.96 and 3 at 2.99 Å)", "Ga": "7 Pd (3 at 2.57, 3 at 2.59 and 1 at 2.61 Å) and 7 Li (1 at 2.68, 3 at 2.99 and 3 at 3.05 Å)"}, "lowest_mixture_of_other_formulas": [{"formula": "Li3Pd3Ga2", "space_group": "R3m", "share_of_atoms": 0.444, "formation_energy_eV_per_atom": -0.627, "structure_is_by_analogy": true}, {"formula": "Li2Pd3Ga", "space_group": "P-3m1", "share_of_atoms": 0.333, "formation_energy_eV_per_atom": -0.635, "structure_is_by_analogy": true}, {"formula": "LiPd2Ga", "space_group": "Fm-3m", "share_of_atoms": 0.222, "formation_energy_eV_per_atom": -0.696, "structure_is_from": "the Materials Project"}], "energy_above_that_mixture_meV_per_atom": 5}, "notes_on_the_results": {"notes": ["The relaxed crystal is itself among the listed phases, one from Alexandria.", "No lower state came from starting with parallel spins."]}, "run_times": {"relaxation_and_ground_state": ["The learned potential PET-MAD, first guess at the structure, which DFT may not use (9 atoms): 13 s on 4 vCPUs (AMD EPYC).", "r²SCAN single point, 5 runs (9 atoms): from 10 s (375 k-points, light settings) to 21 s (972 k-points) on 4 vCPUs (Intel Xeon), summing to 76 s.", "r²SCAN relaxation, 2 runs (9 atoms, 5 steps): 7 s (375 k-points) and 16 s (972 k-points) on 16 vCPUs (Intel Xeon).", "r²SCAN single point with band energies (9 atoms, 450 k-points, bands at 202 k-points): 9 s on 16 vCPUs (Intel Xeon).", "Together these used 14 vCPU-minutes."]}}